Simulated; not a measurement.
{"step": "MoCp2Cl2* → MoCpCl2* + (Cp)*", "covered_by": "Si*, 20 in the cell, or 11.4 a nm²", "abbreviations": {"Cp": "cyclopentadienyl, C5H5"}, "face": "Mo(110)", "about": "Part of a network of reactions for the thermal atomic layer deposition of Mo on itself. The slab was cut from the crystal at rev-vdW-DF2's lattice (a = 3.149 Å), and is 6.7 Å thick, with its lowest 50% of atoms held. In rev-vdW-DF2's tests of this slab with Cl, CO and an adatom, a finer k-mesh than the energies' moved an energy of adsorption by up to 0.03 eV (1.5%), a wider cell (where the site was the same) by 0.02 eV (0.8%), and more held layers by 0.02 eV (0.9%), where the percentages are of those energies' mean size. ", "method": "Plane-wave PAW DFT in our DFT code. rev-vdW-DF2 made the structures and vibrations, from starts that learned potentials proposed, and r²SCAN+rVV10, optB88-vdW and RPBE are single points on those structures. optB88-vdW is close kin to rev-vdW-DF2, so their agreement shows little. RPBE has no dispersion, so it binds large fragments too weakly, to the slab and to each other. A star marks what is adsorbed. Energies are electronic, with no zero-point energy unless they say so. PET-MAD ran with D3 dispersion. The slab is Mo100, with its lowest 50 atoms held, in a cell of 1.75 nm² by 30 Å, with a dipole correction. Its k-mesh is 2×2 shifted for structures and 3×3 for energies, which are extrapolated from a Gaussian smearing of 0.2 eV. Each energy had a search for lower electronic states. rev-vdW-DF2's also tested for a magnet, and the other methods have spin only where it found one. In a bond or a structure the slab's atoms are marked (s) and the layer's (l), and z is from the slab's highest atom under the layer alone. Atoms count as bonded within 1.22 times the sum of their covalent radii plus 0.1 Å, and hollows of different stacking aren't told apart. Wavenumbers are with the slab held still, so by the reduced mass the stretch of a bond to one of its atoms is too low, by up to about half where that atom is much the lighter. The layer is held still too, so the stretch of a heavy atom's bond to one of its light atoms can be several times too low. The layer serves as the surface. Its atoms stay near their places in the lowest arrangement found in which all touch the slab, and none of the slab's moves by over about 1.8 Å. Each energy is taken against that layer alone. Whatever the equation names is added to the whole layer. Whether such a layer would form, or last at a process's temperature, isn't tested here. Each reactant and product is at its lowest found, in a cell of its own with the whole layer. But MoCp2Cl2* was sought by landing the free molecule, so a lower form may lie behind a barrier. A path may pass through such a form, and the values still count from the given one.", "the_layer_alone_in_rev-vdW-DF2": {"copies_by_their_bonds": {"Si to 3 Mo": 12, "Si to 4 Mo": 8}, "contacts_of_bonding_length_between_copies": {"Si–Si": 28}}, "search": "The learned potential PET-MAD began 32 scans, and refined the lowest. DFT tried 2 of its lowest paths, and a lower one may exist. Moves between sites are taken to be faster than the step.", "known_errors": ["Against 15 barriers of small molecules on Ru, Rh, Ir and NiAl, derived from measurements (three are those of functionals that match molecular beams, one of them RPBE), the mean absolute error was 0.41 eV (46% of the mean size) in rev-vdW-DF2, 0.50 (55%) in r²SCAN+rVV10, 0.35 (39%) in optB88-vdW and 0.16 (18%) in RPBE. On average rev-vdW-DF2 put the 7 from the gas 0.56 eV (77%) too low, the 5 splittings on the surface 0.29 eV (31%) too low and the 3 recombinations 0.28 eV (22%) too high. In rev-vdW-DF2, 29 differences between them of over 0.2 eV (0.87 on average) were 58% off, and 86% had the right sign. So rev-vdW-DF2 missed our pass mark (0.2 eV and 25%, with differences under 50% off and 85% right in sign). RPBE met it. Trends between faces are barely tested. No measured case had a halogen, a precursor or a large ligand, or was on Mo or a silicide.", "In all 26 whole reactions that were checked against tabulated enthalpies (of metal halides, carbonyls and RuO₄), all four methods put the way from the gaseous precursor to the film too far uphill, by a mean 1.6 to 1.9 eV a molecule (47% to 57% of the mean size). Their spread doesn't show this error, and how it's shared among the steps is unknown.", "That check is of clean faces. Among spectators only two values were checked, water's binding among O on Ru and CO's barrier to burning among O on Rh (with 0.44 of a layer, against the measured 0.5), and the mean absolute error was 0.18 eV (20% of the mean size) in rev-vdW-DF2, 0.33 (37%) in r²SCAN+rVV10, 0.18 (21%) in optB88-vdW and 0.27 (30%) in RPBE. These are too few for a pass.", "A lower arrangement may exist. A fragment that is no step's reactant has seldom had such a start.", "Of 161 random states and tops on covered faces, a search twice as long from another seed found one lower by over 0.1 eV for 29 (18%), by 1.12 eV at most, and only a higher one for 25. It found one for 1 of the 2 that had none.", "In 14 random cases with no spin in the narrower cells, VASP's r²SCAN+rVV10 gave the saddles' heights over their two ends within 0.008 eV of this program's on average (1.0% of their mean size), and 0.04 eV at worst."], "outcome": "On the lowest proposed path DFT couldn't converge this step's saddle, so the barrier is only an estimate, which may be too high or too low. The top is no stationary point: DFT relaxed it with its reacting coordinates held where PET-MAD's path was highest, and with springs on any other bond within the adsorbate that was about to part. An earlier saddle, 0.55 eV lower in rev-vdW-DF2, changes how the reactants are bound, and this top is from a further search that began beyond it. ", "in_rev-vdW-DF2": {"apart": {"MoCp2Cl2*": "Cl to 1 Si"}, "at_the_top": {"bonds_to_the_slab_Å": {"Mo1–Si(l)": [2.47, 2.47, 2.52, 2.74], "Cl22–Si(l)": [2.44], "Cl23–Si(l)": [2.25]}, "own_bonds_Å": {"C2–C4": 1.4, "Mo1–C6": 2.48, "C4–C6": 1.43, "Mo1–C8": 2.34, "C6–C8": 1.45, "C2–C10": 1.4, "C8–C10": 1.44, "C12–C14": 1.44, "C14–C16": 1.41, "C16–C18": 1.42, "C12–C20": 1.4, "C18–C20": 1.43, "Mo1–Cl22": 2.53, "Mo1–Cl23": 2.86}, "bader_charges_e": {"Mo1": 0.76, "C2": -0.03, "C4": -0.05, "C6": -0.17, "C8": -0.22, "C10": -0.03, "C12": -0.09, "C14": -0.07, "C16": -0.05, "C18": -0.05, "C20": -0.05, "Cl22": -0.56, "Cl23": -0.66}, "work_function_eV": {"the_layer_alone": 5.12, "with_it": 5.01}, "moment_of_the_cell_μB": 0.58, "wavenumbers_cm-1": "22i 11i 37 48 62 67 79 92 98 108 124 131 135 142 157 171 184 194 234 248 301 534 539 558 575 585 612 670 693 734 741 748 786 803 806 823 830 854 899 928 939 988 989 1006 1017 1049 1051 1109 1121 1197 1206 1234 1249 1307 1311 1396 1405 1431 1437 3023 3105 3107 3114 3115 3124 3126 3132 3143 3148"}}, "notes": ["MoCp2Cl2* is bound differently on the clean face (Mo to 1 Mo; C to 2 Mo (×2); C to 1 Mo (×3); H to 1 Mo; Cl to 2 Mo; Cl to 1 Mo), so the two faces' values are of unlike states.", "MoCp2Cl2* is taken as it lands from the gas, with no full bond from its Mo to the slab. A form with one may be much lower, and may be the one in which it lands on another face.", "The clean face's top is no saddle.", "Past the top further bonds part, to give Mo(Cp)* + (Cp)* + 2 Cl*, so the path doesn't end at the equation's products.", "The two faces' tops are bound in unlike ways, so their difference includes a change of path.", "In RPBE the reactant lies above the free molecule at this structure, so barriers and rates from that state mean little there."], "doubts": ["Some of these results are doubtful; see the notes after them."], "notes_on_the_results": {"doubts": ["MoCp2Cl2* moves an atom of the slab or the layer by 0.86 Å, so it doesn't simply lie on the face as that was cut.", "In rev-vdW-DF2 1 of 5 starts of MoCp2Cl2* on the clean face didn't stay as they were. The lowest of those became Mo(cyclo[CCHCHCHCH])CpCl* + Cl* + H*, 3.15 eV below the given state, which may be short-lived.", "On PET-MAD 28 of 64 starts of MoCp2Cl2* on the clean face broke up, so it may split as it lands. Its state is only the lowest that stayed whole."]}, "run_times": ["a search for a fragment's layers with the learned potential PET-MAD (137 atoms): 3,176 s on 16 vCPUs (AMD EPYC).", "anneals by molecular dynamics, and relaxations with a learned potential, and not DFT (120 atoms): 84 s on one shared H100.", "relaxations with a learned potential, and not DFT (120 atoms): 1 s on one shared H100.", "rev-vdW-DF2 relaxation of a slab in our DFT code, 5 runs (120 atoms): 150 to 428 s each on 16 vCPUs (AMD EPYC, Intel Xeon).", "rev-vdW-DF2 single point on a slab in our DFT code, with a search for lower electronic states, 2 runs (120 atoms): 283 to 469 s each on 16 vCPUs (AMD EPYC, Intel Xeon).", "a search for a fragment's poses with the learned potential PET-MAD (143 atoms): 1,174 s on 16 vCPUs (AMD EPYC).", "a search for a step's saddles with the learned potential PET-MAD, 2 runs (143 atoms): 3,247 to 6,999 s each on 16 vCPUs (Intel Xeon).", "rev-vdW-DF2 search for a saddle and its ends in our DFT code, with the learned potential PET-MAD choosing the steps, 3 runs (143 atoms): 20,507 to 27,228 s each on 16 vCPUs (AMD EPYC, Intel Xeon).", "a run of our DFT code that needed more memory, 2 runs (120 to 143 atoms): 296 to 343 s each on 16 vCPUs (Intel Xeon).", "rev-vdW-DF2 single point on a slab in our DFT code, with a search for lower electronic states, 2 runs (120 to 143 atoms): 638 to 840 s each on 32 vCPUs (AMD EPYC, Intel Xeon).", "r²SCAN+rVV10 single point on a slab in our DFT code, with a search for lower electronic states (120 atoms): 301 s on 16 vCPUs (AMD EPYC).", "optB88-vdW single point on a slab in our DFT code, with a search for lower electronic states (120 atoms): 123 s on 16 vCPUs (AMD EPYC).", "RPBE single point on a slab in our DFT code, with a search for lower electronic states (120 atoms): 168 s on 16 vCPUs (AMD EPYC).", "rev-vdW-DF2 relaxation of a held top in our DFT code, with the learned potential PET-MAD choosing the steps (143 atoms): 887 s on 16 vCPUs (Intel Xeon).", "r²SCAN+rVV10 single point on a slab in our DFT code, with a search for lower electronic states (143 atoms): 678 s on 32 vCPUs (AMD EPYC).", "optB88-vdW single point on a slab in our DFT code, with a search for lower electronic states (143 atoms): 425 s on 32 vCPUs (AMD EPYC).", "RPBE single point on a slab in our DFT code, with a search for lower electronic states (143 atoms): 297 s on 32 vCPUs (AMD EPYC).", "rev-vdW-DF2 force constants of an adsorbate by finite differences in our DFT code, 4 runs (143 atoms): 1,976 to 5,923 s each on 16 vCPUs (Intel Xeon)."]}